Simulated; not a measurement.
{"formula": "Mg6FeO8", "space_group": "Fm-3m", "property": "infrared spectrum", "method": {"name": "r²SCAN+U (U = 2.5 eV on Fe), from the harmonic vibrations at Γ and the Born charges, with those charges from Berry phases, and with the electronic permittivity in HSE06", "program": "dft", "known_error": "In our tests of r²SCAN on 200 measured infrared and Raman lines of 41 crystals, half of the frequencies were within 1.6% and nine in ten within 7%, soft ones worst, but no intensity was compared with a measurement; none of those tests was on a magnet."}, "notes": ["In our tests HSE06's electronic permittivity was 5% below the measured one in MnO, and 7 to 25% below PBEsol+U's in four oxides.", "By symmetry, the optical modes are A1g + Eg + 2T2g, seen in Raman spectra alone; 6T1u, seen in infrared spectra alone; and A2u + Eu + T1g + 3T2u, seen in neither.", "Only a few kinds of bond are examined in naming a mode's motion, so it may also stretch others.", "The magnetic order has less symmetry than the atoms, and the modes are averaged over its domains, so any splitting that it causes is left out.", "The lines are at their harmonic, transverse frequencies. Stability away from Γ wasn't calculated. Intensities are areas, averaged over directions and for a mole of the formula as it's written. A relative one has the largest as 100, and is null where symmetry forbids the line. Only the main shares of the kinetic energy are given.", "The remaining notes are on the crystal's structure and ground state.", "In our tests on oxides, the gap in r²SCAN with a U missed measured ones by 0.5 eV on average, and was about as often too wide as too narrow.", "r²SCAN+U can choose the wrong magnetic order, or give one to a crystal that really has none."], "values": {"infrared_active_lines": 6, "strongest_line_cm-1": 432, "its_intensity_km_per_mol": 3508, "total_intensity_km_per_mol": 8362, "highest_polar_longitudinal_frequency_cm-1": 711, "lines": [{"frequency_cm-1": 224, "symmetry": "T2u", "relative_intensity": null, "raman_active": false, "kinetic_energy": "Mg 95%"}, {"frequency_cm-1": 273, "symmetry": "T1u", "relative_intensity": 8, "raman_active": false, "kinetic_energy": "Fe 42%, Mg 42%, O 16%"}, {"frequency_cm-1": 296, "symmetry": "Eu", "relative_intensity": null, "raman_active": false, "kinetic_energy": "Mg 100%"}, {"frequency_cm-1": 301, "symmetry": "T2u", "relative_intensity": null, "raman_active": false, "kinetic_energy": "Mg 89%"}, {"frequency_cm-1": 376, "symmetry": "T1g", "relative_intensity": null, "raman_active": false, "kinetic_energy": "O 100%"}, {"frequency_cm-1": 377, "symmetry": "T1u", "relative_intensity": 27, "raman_active": false, "kinetic_energy": "Mg 82%, O 17%"}, {"frequency_cm-1": 388, "symmetry": "T2g", "relative_intensity": null, "raman_active": true, "kinetic_energy": "O 100%"}, {"frequency_cm-1": 412, "symmetry": "Eg", "relative_intensity": null, "raman_active": true, "kinetic_energy": "O 100%", "motion": "stretches Fe–O"}, {"frequency_cm-1": 432, "symmetry": "T1u", "relative_intensity": 100, "raman_active": false, "kinetic_energy": "Mg 81%, O 19%"}, {"frequency_cm-1": 449, "symmetry": "T1u", "relative_intensity": 70, "raman_active": false, "kinetic_energy": "O 69%, Mg 29%"}, {"frequency_cm-1": 482, "symmetry": "T2u", "relative_intensity": null, "raman_active": false, "kinetic_energy": "O 85%, Mg 15%"}, {"frequency_cm-1": 558, "symmetry": "T1u", "relative_intensity": 0, "raman_active": false, "kinetic_energy": "O 96%"}, {"frequency_cm-1": 566, "symmetry": "A2u", "relative_intensity": null, "raman_active": false, "kinetic_energy": "Mg 100%"}, {"frequency_cm-1": 587, "symmetry": "T2g", "relative_intensity": null, "raman_active": true, "kinetic_energy": "O 100%"}, {"frequency_cm-1": 589, "symmetry": "T1u", "relative_intensity": 33, "raman_active": false, "kinetic_energy": "O 44%, Fe 34%, Mg 22%", "motion": "stretches Fe–O"}, {"frequency_cm-1": 603, "symmetry": "A1g", "relative_intensity": null, "raman_active": true, "kinetic_energy": "O 100%", "motion": "stretches Fe–O"}]}, "structure": {"cell": {"a": 8.35}, "sites": [["Mg", "24d", 0, 0.25, 0.25], ["Fe", "4a", 0, 0, 0], ["O", "8c", 0.25, 0.25, 0.25], ["O", "24e", 0.2282, 0, 0]], "relaxed_in": "r²SCAN+U (U = 2.5 eV on Fe)", "starting_structure": "a calculated one, made by putting other elements into a structure from the Materials Project or the Crystallography Open Database and relaxing it with the learned potential PET-OMat"}, "ground_state": {"method": "r²SCAN+U", "program": "dft", "energy_above_hull_meV_per_atom": 19, "magnetic_order": "antiferromagnetic"}, "notes_on_the_results": {"notes": ["The Born charges, as means over directions and each element's atoms, are 1.96 for Mg, 2.55 for Fe and −1.79 for O. A line's dipole needn't follow from the mean Born charges, since their principal values run from 1.04 to 2.83 for Mg and from −2.28 to −1.49 for O. A flat surface's strongest phonon polariton, at which the permittivity is −1, lies at 671 cm⁻¹, and most of its motion is that of lines of higher frequency than the one at 432 cm⁻¹."]}, "run_times": {"this_property": ["r²SCAN+U finite-difference Γ-point phonons with their ground state (30 atoms, 72 k-points, spin-polarised): 20 min on 16 vCPUs (AMD EPYC).", "r²SCAN+U single point with Berry-phase polarisation, 27 runs (30 atoms, 100 k-points, spin-polarised): 13 to 65 s each on 16 vCPUs (AMD EPYC), summing to 21 min.", "HSE06 single point (30 atoms, 18 k-points, spin-polarised): 5.5 min on 16 vCPUs (AMD EPYC).", "HSE06 DFPT permittivity and Born charges with their ground state (30 atoms, 18 k-points, further k-points of its own for the field's response, spin-polarised): 5.3 min on 32 vCPUs (Intel Xeon).", "Together these used 15 vCPU-hours."]}}